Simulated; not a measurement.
{"formula": "Cs2RbCoCl6", "space_group": "Fm-3m", "property": "Bader charges", "method": {"name": "r²SCAN+U+rVV10 (U = 2.3 eV on Co), with Bader's analysis of the density", "program": "our DFT code", "known_error": "In our tests on over 100 crystals, our DFT code's and VASP's mean charges of an element differed by 0.01 e in the median, and by about 0.3 e at most, in perchlorates, where our DFT code's match a calculation with all the electrons."}, "notes": ["A Bader charge is not an oxidation state: in a salt it's usually smaller, and in an alloy it also counts how the atoms share the space.", "Our own script averages the atoms' charges, and gives any maximum of the density on a bond between two like atoms of a non-metal or metalloid to those atoms.", "The remaining notes are on the crystal's structure and ground state.", "In a compound of low-spin Fe, Co or Ni without moments, the gap in r²SCAN+U+rVV10 can be too wide as well as too narrow."], "structure": {"cell": {"a": 10.584}, "sites": [["Cs", "8c", 0.25, 0.25, 0.25], ["Rb", "4a", 0, 0, 0], ["Co", "4b", 0.5, 0.5, 0.5], ["Cl", "24e", 0.2864, 0, 0]], "relaxed_in": "r²SCAN+U+rVV10 (U = 2.3 eV on Co)", "starting_structure": "a calculated one from the Open Quantum Materials Database"}, "values": {"mean_charges_e": {"Cs": 0.88, "Rb": 0.85, "Co": 1.23, "Cl": -0.64}, "mean_basin_volumes_Å3": {"Cs": 39.2, "Rb": 24.7, "Co": 8.6, "Cl": 30.8}}, "ground_state": {"method": "r²SCAN+U+rVV10", "program": "our DFT code", "energy_above_hull_meV_per_atom": 67, "magnetic_order": "none"}, "run_times": {"this_property": ["Our DFT code, r²SCAN+U+rVV10 single point with Bader charges (10 atoms, 5×5×5 k-mesh): 27 s on 4 vCPUs (Intel Xeon)."]}}